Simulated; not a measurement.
{"formula": "La5Bi2O12", "space_group": "C2/m", "property": "surface energy and work function", "of": {"face": "(1 1 0)", "terminations": ["LaO2, with 2 O at 0.55 Å beneath it as cut", "2 O, with Bi at 0.84 Å beneath it as cut"]}, "method": {"name": "r²SCAN on a slab", "program": "dft", "known_error": "In our r²SCAN tests, work functions were 0.2 eV too low on average and up to 0.7 (37 faces of 16 crystals), and five elements' mean surface energies within 21% of measurement; compounds' are untested."}, "notes": ["The surface stress is rough: in our test on one face of a metal, it went from 0.8 to 1.9 N/m with the mesh and the thickness.", "The cut breaks 10.8 La–O (2.42 to 2.52 Å) and 3.6 Bi–O (2.15 Å) bonds per nm², for the two new faces together.", "The slab's two sides differ, so its energy and stress are their means, and any pair of numbers is in the order of the terminations.", "The slab is bare and stoichiometric. A learned potential (PET-OMat) chose its cut and starting positions, from which r²SCAN relaxed it, with its middle held. A reconstruction may have been missed, and no other thickness was tried.", "The values leave out spin–orbit coupling."], "caution": "Some of these results are doubtful; see the notes after them.", "values": {"mean_surface_energy_J_per_m2": 0.66, "work_function_eV": null, "mean_tensile_surface_stress_averaged_over_directions_N_per_m": 0.5, "outer_atoms_move_out_from_slab_middle_A": [{"O": -0.18, "La": -0.5}, {"O": {"least": -0.19, "greatest": -0.09}}]}, "structure": {"cell": {"a": 13.191, "b": 6.405, "c": 7.855, "beta": 107.38}, "sites": [["La", "2a", 0, 0, 0], ["La", "4i", 0.2997, 0, 0.1352], ["La", "4i", 0.3033, 0, 0.6706], ["Bi", "4h", 0, 0.2451, 0.5], ["O", "4i", 0.001, 0, 0.6882], ["O", "4i", 0.4987, 0, 0.6871], ["O", "8j", 0.1552, 0.2475, 0.0755], ["O", "8j", 0.1676, 0.2694, 0.585]], "relaxed_in": "r²SCAN", "starting_structure": "a calculated one from the Alexandria database", "slab": {"atoms": 38, "thickness_A": 11.4, "surface_cell": {"a": 7.33, "b": 7.85, "gamma": 105.6}}}, "ground_state": {"method": "r²SCAN", "program": "dft", "energy_above_hull_meV_per_atom": 83, "magnetic_order": "none"}, "notes_on_the_results": {"notes": ["The crystal has next to no gap, but the slab has one of 0.45 eV, and its Fermi level is taken at the middle of that. So its levels are unreliable, and aren't given as values.", "By its gap, even the slab's middle seems to have lost the crystal's carriers. So the surface energy and stress may depend on the slab's thickness, and needn't be a thick crystal's.", "Relaxing moves O atoms by up to 1.2 Å, so the values are of a face that has rearranged, and may no longer end as it was cut.", "Relaxed in a learned potential, the crystal itself gains a little by distorting, which may have lowered this surface energy by up to 0.03 J/m².", "Another cut of this face gives 0.62 J/m².", "The remaining notes are on the crystal's structure and ground state.", "By the formula's charges, its Bi has a partly filled s shell, so in the real crystal those ions may split into two valences and open a gap. In our tests BaBiO₃, SrBiO₃ and BiO₂ were metals with one Bi site, but had gaps in lower forms with two."]}, "run_times": {"this_property": ["The learned potential PET-OMat, first guess at the structure, which DFT may not use (19 atoms): 9 s on 4 vCPUs (AMD EPYC).", "The learned potential PET-OMat, screening and relaxations of candidate slabs, 4 runs: from 1.8 min (at most 112 atoms, 1 face) to 9.4 min (at most 112 atoms, 14 faces) on 16 vCPUs, summing to 17 min.", "r²SCAN relaxation in a fixed cell, 2 runs (76 atoms, cell with vacuum): 2.2 min (15 k-points, 6 steps) and 3.6 min (20 k-points, 7 steps) on 16 vCPUs (AMD EPYC).", "r²SCAN relaxation in a fixed cell (38 atoms, 25 k-points, cell with vacuum, 7 steps): 6 s on one H100 GPU.", "r²SCAN single point, 2 runs: 6 s (38 atoms, 360 k-points) and 7 s (76 atoms, 40 k-points, cell with vacuum) on one H100 GPU.", "r²SCAN single point, 3 runs: from 76 s (38 atoms, 56 k-points, cell with vacuum) to 2.3 min (38 atoms, 336 k-points) on 16 vCPUs, summing to 5.0 min.", "r²SCAN single point (19 atoms, 672 k-points): 3.1 min on 4 vCPUs (Intel Xeon 6975P-C).", "r²SCAN single point with band energies, 3 runs (cell with vacuum): from 4.0 min (38 atoms, 56 k-points, bands at 20 k-points) to 6.3 min (76 atoms, 28 k-points, bands at 17 k-points) on 16 vCPUs (Intel Xeon), summing to 16 min.", "r²SCAN relaxation in a fixed cell (38 atoms, 30 k-points, cell with vacuum, 7 steps): 94 s on 16 vCPUs (Intel Xeon).", "r²SCAN single point, 2 runs: 70 s (19 atoms, 693 k-points) and 83 s (38 atoms, 63 k-points, cell with vacuum) on 16 vCPUs (Intel Xeon).", "Together these used 13 vCPU-hours and 19 s of an H100.", "These runs were for 4 cuts of its faces together."]}}